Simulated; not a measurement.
{"formula": "C2H6N4O", "space_group": "P2_1/c", "property": "orbital make-up of the electronic states", "method": {"name": "r²SCAN+rVV10, with Löwdin's projections of the states", "program": "our DFT code", "known_error": "In our tests on 61 crystals, our DFT code and VASP agreed within 0.05 eV on a centre and 1 point on a share nine times in ten, but another choice of orbitals often changes a share by 10 to 60% of itself, and typically moves a centre by 0.1 eV, or by 0.3 for an early metal's d and 0.7 for a metal's p."}, "notes": ["Our DFT code projects the states on free atoms' orbitals, made orthogonal by Löwdin's method, and our own script averages over energy, so counts and shares are approximate.", "A shell's centre is the mean energy of the middle 80% of its filled states, over all its element's atoms, and its marks are the means around their 10% and 90% points. Its count includes its share of the bonds, so a formally empty shell has one too.", "What a shell has below the lowest energy that is counted, as in the 2s bands of N, O and F, is left out, so its count can be short.", "Energies are from the valence-band top, and states are counted down to −12 eV. A shell may have gaps between its marks, so its centre is a mean and needn't be a level. Weight in a distant band can pull a mark far out, and the centre too.", "The shares of the highest filled and the lowest empty state are means over any states that are degenerate with them. Those within 0.3 eV can differ, since a flatter band nearby can outweigh that state.", "The rest of the states lies in shells that aren't named, such as most elements' outer s, or in no orbital, as between the atoms.", "The remaining notes are on the crystal's structure and ground state.", "In a crystal of molecules, the gap in r²SCAN+rVV10 was typically 35 to 45% narrower than by G₀W₀ in our tests."], "values": {"filled_shells": {"C 2p": {"electrons_per_atom": 1.9, "centre_eV": -5.2, "lower_mark_eV": -9.4, "upper_mark_eV": -2.9}, "H 1s": {"electrons_per_atom": 0.5, "centre_eV": -7.64, "lower_mark_eV": -9.1, "upper_mark_eV": -6.0}, "O 2p": {"electrons_per_atom": 4.8, "centre_eV": -2.94, "lower_mark_eV": -7.1, "upper_mark_eV": -0.8}, "N 2p": {"electrons_per_atom": 4.0, "centre_eV": -4.85, "lower_mark_eV": -8.9, "upper_mark_eV": -0.5}}, "shares_within_0.3_eV_of_the_valence_band_top_percent": {"N 2p": 95, "O 2p": 2, "C 2p": 1, "the rest": 1}, "shares_within_0.3_eV_of_the_conduction_band_bottom_percent": {"C 2p": 50, "N 2p": 26, "O 2p": 11, "H 1s": 4, "the rest": 10}, "shares_of_the_highest_filled_state_percent": {"N 2p": 96, "O 2p": 1, "C 2p": 1, "the rest": 1}, "shares_of_the_lowest_empty_state_percent": {"C 2p": 47, "N 2p": 21, "O 2p": 11, "H 1s": 5, "the rest": 16}}, "structure": {"cell": {"a": 3.712, "b": 10.996, "c": 11.01, "beta": 91.75}, "sites": [["C", "4e", 0.0825, 0.1678, 0.2558], ["C", "4e", 0.1793, 0.7442, 0.9121], ["H", "4e", 0.1731, 0.1146, 0.8023], ["H", "4e", 0.2308, -0.0076, 0.897], ["H", "4e", 0.2721, 0.5613, 0.9118], ["H", "4e", 0.3958, 0.6372, 0.0462], ["H", "4e", 0.5133, 0.1128, 0.9102], ["H", "4e", 0.4819, 0.518, 0.7117], ["O", "4e", 0.1764, 0.6586, 0.4728], ["N", "4e", 0.0567, 0.7364, 0.7932], ["N", "4e", 0.2159, 0.0854, 0.3086], ["N", "4e", 0.3087, 0.6402, 0.9585], ["N", "4e", 0.3569, 0.0608, 0.8502]], "relaxed_in": "r²SCAN+rVV10", "starting_structure": "a measured one from the Crystallography Open Database"}, "ground_state": {"method": "r²SCAN+rVV10", "program": "our DFT code", "energy_above_hull_meV_per_atom": 65, "magnetic_order": "none"}, "notes_on_the_results": {"notes": ["The remaining notes are on the crystal's structure and ground state.", "Its volume ends 6% smaller than in the measured structure from which it began. The calculation leaves out thermal and zero-point expansion."]}, "run_times": {"this_property": ["Our DFT code, r²SCAN+rVV10 single point with density of states (52 atoms, 63 k-points, 375-point k-mesh for the density of states): 50 s on 16 vCPUs (AMD EPYC)."]}}